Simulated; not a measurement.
{"film": "amorphous In–Zn oxide (In:Zn = 1:5)", "defect": "an oxygen vacancy", "method": "Plane-wave PAW DFT in VASP 6.6.1, with the potentials In_d, Ga_d_GW, Zn, O and H, at 450 eV, in a periodic amorphous cell of about 72 metal atoms, made self-consistent at the one k-point (¼, ¼, ¼). Each run begins with a rough one in PBEsol, which in a charged cell gives a BRMIX warning, as it starts from neutral atoms. Every run is a single point at a structure that r²SCAN relaxed in our DFT code, in a cell that a learned potential had quenched. A defect's structure is a minimum from a search about one site. It needn't be the lowest there, nor its charge the stable one. The cell has one defect for about 100 O, and a uniform background cancels any charge. Its O are matched to the perfect film's by the least movement, which also names any vacant site, and a distance from the defect is from the nearest of that site and its H. r²SCAN and LAK are meta-GGAs, and HSE06 is a screened hybrid. A quadrupole coupling, as NMR sees it, is C_Q = eQV_zz/h, where V_zz is the largest principal value in size of the electric field gradient at the nucleus, with the atoms at rest and no spin. η is that tensor's asymmetry, from 0 to 1, and near 1 the sign of C_Q means little. Q is 2.85783 for ²H, −25.58 for ¹⁷O, 772 for ¹¹⁵In, 107 for ⁷¹Ga and 122 for ⁶⁷Zn, in mb (Pyykkö, Mol. Phys. 116, 1328, 2018), the last good to 8%. The cores are frozen, so their polarisation is left out. The atoms described are any H, any hydroxyl's O, the nearest metal to any H on metal and, where electrons are trapped, the nearby metal or pair of metals whose spheres gain most s electrons in r²SCAN. Beside an H, those must also match the metals that hold the electrons in our DFT code. If that leaves no O or no metal, the most changed one is added, which is that within 4 Å whose 1s level the defect moves most, up or down. In, Ga and Zn count as bonded to O within 2.65, 2.35 and 2.5 Å, and to H within 2.45, 2.2 and 2.25, and H to O within 1.3.", "film's_making": "The film is modelled by 6 cubic, periodic and stoichiometric cells of 150 atoms, with no surface and no hydrogen of their own. A learned potential cooled each from a melt, at 30 K/ps from 1,900 to 700 K, at no pressure. Most compositions were cooled more slowly, but those like this one then tend to crystallise. 2 more of this film's cells were dropped for beginning to crystallise. r²SCAN relaxed the cells to zero pressure, though a cube keeps a shear stress of about 1 GPa, and aged them: it put a vacancy (neutral, and +2) or a proton at each O, or a hydride beside each metal atom, relaxed, undid that and relaxed again, and kept any form that was over 0.04 eV lower with no O–O or metal–metal bond. A wider search can still find lower ones. A sputtered or ALD film isn't made so, and its structure may differ.", "known_errors": "Against PySCF's r²SCAN with all electrons in 11 small molecules, the gradients at In, Ga and Zn were on average 10 to 12% too small with the usual potentials, and 2 to 4% with semicore ones, which free the next s and p shells. With either they were about 4% too small at O, and 3% too large at H. In four cells of amorphous InGaZnO₄, semicore potentials raised In's by 10%, Ga's by 9% and Zn's by 4%. No value here is corrected for that. In five defects' cells with the usual potentials, a cutoff of 600 eV or four k-points moved an element's in r²SCAN by under 1% on average. No larger cell was tried, and no second code has repeated a film.", "lab_check": "Against seven measured couplings of Zn, Ga and O in crystalline oxides and hydroxides, r²SCAN's median miss was 20%, which misses our bar of 15%, LAK's 20% and HSE06's 18%. r²SCAN's were 20 to 26% too small at three Ga, 43% at the one Zn, and up to 17% too large at three O. With semicore potentials, which we tried afterwards, its median miss was 18%. We found none at In or H, or in a film.", "series": "Quadrupole couplings: oxygen vacancies in amorphous In–Zn oxide (In:Zn = 1:5)", "cell": {"name": "cell 5, site 98", "atoms_with_no_defect": "In12 Zn60 O78", "side_Å": 12.18, "film's_density_g/cm³": 5.92}, "charge": "0", "metals_about_the_vacant_site_in_the_perfect_film": "Zn4", "atoms_within_4_Å_of_the_defect_or_described_below,_by_their_numbers_in_this_cell,_xyz_in_Å": "the vacant site: 0.00 0.00 0.00; Zn 47: -0.46 1.30 0.94; Zn 52: 1.67 0.06 -0.04; Zn 61: -0.35 0.96 -1.49; Zn 69: -0.50 -2.35 0.32; O 144: 1.61 -2.00 0.21; O 100: -0.89 2.75 -0.64; O 83: -1.90 0.08 -2.28; O 79: 2.30 -0.35 -2.01; O 135: -0.41 -2.51 -1.82; O 129: -2.25 1.26 1.83; Zn 28: -3.01 -0.72 -0.80; O 89: 0.64 2.17 2.34; O 139: -2.49 -2.24 0.36; O 124: 3.29 0.86 0.83; O 73: -0.30 -2.69 2.27; In 4: 1.68 -2.49 -1.98; O 91: 0.41 1.97 -3.09; O 130: 1.79 -1.14 3.09; Zn 67: -1.23 -1.54 -3.30; Zn 56: 1.75 -2.84 2.13; Zn 20: 2.60 1.92 2.30; Zn 49: -2.78 2.50 -1.34", "about_this_form": ["In r²SCAN this form's highest filled level lies 0.3 to 0.7 eV under the conduction edge. "], "nuclei": [{"nucleus": "¹⁷O of atom 144", "is": "the most changed O within 4 Å", "neighbours_(and_how_many_O_each_metal_has)": "Zn at 2.07 Å (3 O), Zn at 2.11 Å (5 O), Zn at 2.11 Å (4 O), Zn at 2.14 Å (4 O), In at 2.24 Å (6 O)", "from_the_defect_Å": 2.58, "in_the_perfect_film": "Zn at 2.02 Å (4 O), Zn at 2.04 Å (5 O), Zn at 2.05 Å (4 O), In at 2.20 Å (6 O), Zn at 2.28 Å (5 O)", "moved_from_there_Å": 0.22, "in_the_perfect_film_in_r²SCAN": {"C_Q_MHz": -1.55, "η": 0.92}, "C_Q_MHz": {"r²SCAN": -1.75, "LAK": -1.74, "HSE06": -1.75}, "η": {"r²SCAN": 0.7, "LAK": 0.7, "HSE06": 0.64}}, {"nucleus": "⁶⁷Zn of atom 47", "is": "a metal with a share of the trapped electrons", "neighbours": "O at 1.98, 2.00 and 2.18 Å; nearest metal Zn at 2.46 Å", "from_the_defect_Å": 1.67, "in_the_perfect_film": "O at 1.94, 1.95, 1.97 and 2.07 Å; nearest metal Zn at 2.76 Å", "moved_from_there_Å": 0.29, "s_electrons_gained_in_r²SCAN": 0.05, "in_the_perfect_film_in_r²SCAN": {"C_Q_MHz": 14.7, "η": 0.69}, "C_Q_MHz": {"r²SCAN": 19.3, "LAK": 20.0, "HSE06": 20.1}, "η": {"r²SCAN": 0.42, "LAK": 0.46, "HSE06": 0.49}}, {"nucleus": "⁶⁷Zn of atom 61", "is": "a metal with a share of the trapped electrons", "neighbours": "O at 1.95, 2.04 and 2.06 Å; nearest metal Zn at 2.46 Å", "from_the_defect_Å": 1.81, "in_the_perfect_film": "O at 1.92, 1.96, 1.99 and 2.04 Å; nearest metal Zn at 2.76 Å", "moved_from_there_Å": 0.2, "s_electrons_gained_in_r²SCAN": 0.05, "in_the_perfect_film_in_r²SCAN": {"C_Q_MHz": 23.1, "η": 0.14}, "C_Q_MHz": {"r²SCAN": 16.5, "LAK": 17.2, "HSE06": 17.1}, "η": {"r²SCAN": 0.78, "LAK": 0.77, "HSE06": 0.78}}], "other_atoms_within_4_Å": {"columns": "the atom (and its neighbours), its distance from the defect in Å, C_Q in MHz in the perfect film in r²SCAN, the same here in r²SCAN, LAK and HSE06, and η here in r²SCAN", "rows": ["Zn 52 (3 O, was 4 O) 1.67 -23.5 12.9 13.9 13.8 0.65", "Zn 69 (4 O, was 5 O) 2.42 17.9 40.6 41.7 40.7 0.07", "O 100 (In2Zn3) 2.96 -0.98 1.73 1.60 1.79 0.70", "O 83 (Zn4) 2.97 1.11 -1.43 -1.36 -1.42 0.70", "O 79 (In2Zn2) 3.07 -2.67 -1.86 -1.77 -2.00 0.82", "O 135 (InZn3) 3.13 -1.69 1.85 -1.80 1.92 0.97", "O 129 (Zn4) 3.17 -2.57 2.66 2.61 2.73 0.70", "Zn 28 (4 O) 3.20 16.4 16.7 17.1 17.2 0.67", "O 89 (Zn4) 3.25 2.14 -1.63 -1.62 -1.65 0.74", "O 139 (Zn4) 3.37 -2.54 -2.34 -2.29 -2.41 0.77", "O 124 (Zn4) 3.50 -2.35 -2.12 -2.03 -2.17 0.38", "O 73 (Zn4) 3.53 -3.16 -3.21 -3.08 -3.32 0.28", "In 4 (6 O) 3.59 192 192 192 202 0.96", "O 91 (In2Zn2) 3.69 2.24 2.71 2.55 2.84 0.15", "O 130 (InZn2) 3.75 -3.81 -3.92 -3.63 -4.19 0.73", "Zn 67 (4 O) 3.84 -25.8 -24.1 -24.5 -25.2 0.46", "Zn 56 (5 O) 3.96 -18.1 21.5 21.8 21.8 0.93", "Zn 20 (4 O) 3.96 10.5 11.9 12.1 12.2 0.38", "Zn 49 (4 O) 3.97 17.8 17.9 18.3 18.2 0.41"]}, "run_times": ["r²SCAN ground state, with core levels and field gradients, in VASP, 2 runs (149 to 150 atoms): 352 to 380 s each on 16 vCPUs (Intel Xeon).", "LAK ground state, with core levels and field gradients, in VASP (149 atoms): 389 s on 16 vCPUs (Intel Xeon).", "HSE06 ground state, with core levels and field gradients, in VASP (149 atoms): 2,122 s on 16 vCPUs (AMD EPYC)."]}